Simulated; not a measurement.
{"formula": "K2Ir(NH3)Cl5", "space_group": "Pnma", "property": "Mössbauer parameters", "of": {"nucleus": "193Ir"}, "method": {"name": "r²SCAN", "program": "dft", "known_error": "These runs use's own PAW data, which differ from the ground state's."}, "notes": ["Spin–orbit coupling is left out, which can move the gradients at and beside Ir. In our tests it moved some heavy elements' by next to nothing, and Bi's in Bi₂Se₃ by over half.", "The remaining notes are on the crystal's structure and ground state.", "In our tests on compounds of Rh, Ir, Pd, Pt or Au with oxygen or a halogen, the gap in r²SCAN was typically 30 to 50% narrower than HSE06's, which may itself be too wide.", "With spin–orbit coupling a gap in r²SCAN is usually too narrow, so it needn't be nearer the real one than the gap without."], "caution": "The crystal's structure or ground state is in some doubt; see the notes after the results.", "structure": {"cell": {"a": 13.567, "b": 9.783, "c": 7.27}, "sites": [["K", "8d", 0.1563, -0.0016, 0.119], ["Ir", "4c", 0.3889, 0.25, 0.1923], ["N", "4c", 0.0098, 0.25, 0.4753], ["H", "4c", 0.0745, 0.25, 0.4037], ["H", "8d", 0.0121, 0.1656, 0.5576], ["Cl", "4c", 0.2458, 0.25, 0.3847], ["Cl", "4c", 0.2906, 0.25, 0.9235], ["Cl", "4c", 0.4932, 0.25, 0.4542], ["Cl", "8d", 0.1089, 0.5092, 0.6919]], "relaxed_in": "r²SCAN", "starting_structure": "a calculated one from the Materials Project"}, "values": {"sites": {"Ir": {"isomer_shift_mm_per_s": -1.87, "quadrupole_splitting_mm_per_s": -1.97, "Vzz_1e21_V_per_m2": -12.8, "asymmetry": 0.09, "Vzz_axis": "towards a neighbouring N"}}}, "ground_state": {"method": "r²SCAN", "program": "dft", "energy_above_hull_meV_per_atom": 0, "magnetic_order": "none"}, "notes_on_the_results": {"notes": ["The parameters are for atoms at rest. Velocities are for the γ ray of 73 keV. The splitting has the sign of eQVzz, for the ground level's tabulated quadrupole moment Q of +751 mb (Stone, IAEA, INDC(NDS)-0833, 2021).", "By Löwdin's projections in the DFT code, Ir's d orbitals hold 7.63 electrons, and dxy + dx²−y² − (dxz + dyz)/2 − dz² is +0.02, with z along the axis of Vzz. These counts move charge from anions to cations, so they compare only between sites with like neighbours, and to about 0.03 electron. A positive imbalance makes Vzz more positive, but uneven p orbitals, which aren't counted, often outweigh it.", "The isomer shift is against Ir metal, from the density at the nucleus by a straight line that is fitted to the measured shifts of 7 sites. So few sites make the known error itself unsure, and five of them are complex ions, which we calculated in salts of our own choice.", "The remaining notes are on the crystal's structure and ground state.", "The ground state's band edges weren't searched for again with spin–orbit coupling, so its gap with that may be too wide."]}, "run_times": {"this_property": ["r²SCAN single point with electric field gradients (48 atoms, 54 k-points): 2.4 min on 4 vCPUs (Intel Xeon).", "r²SCAN single point (48 atoms, 54 k-points): 33 s on 16 vCPUs (AMD EPYC).", "Together these used 18 vCPU-minutes."]}}